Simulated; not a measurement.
{"series": "Hf adatoms on metals' bcc (211) faces", "what_changes": "the substrate's metal", "about": "These values are gathered from the members' own records, and the series may have further members that aren't given here. A pair of members is compared in the methods that have both. The methods disagree on it if two put it in opposite orders, each by more than any stated margin, and it's otherwise too close to tell if one is within that margin. Signs are counted likewise. A percentage is null where the mean size is within the margin. Agreement between methods doesn't show that they're right.", "quantities": [{"quantity": "barrier for hopping, in the easiest direction, in eV", "methods_and_checks": ["Plane-wave PAW in the DFT code. Sites and paths were searched on a learned potential that was corrected to each member's first method, and were converged in every semilocal one, while any hybrid's values are single points. A barrier for hopping is the highest saddle on the lowest route that was found from the adatom's lowest site to a copy of it, less that site's energy. On flat faces, mostly of metals, r²SCAN+rVV10's barriers have a median error of 26% against 87 measurements, which misses our mark of 20%."], "members": [{"member": "Mo(211)", "note": "Its own record lists a doubt.", "r²SCAN+rVV10": 0.431, "PBEsol": 0.438, "RPBE": 0.42}, {"member": "W(211)", "note": "Its own record lists a doubt.", "PBEsol": 0.579, "r²SCAN+rVV10": 0.607, "RPBE": 0.565}], "agreement": {"margin": 0.02, "all methods": {"on_each_member's_sign": {"agree": 2, "disagree": 0}, "on_each_pair's_order": {"agree": 1, "disagree": 0}}, "PBEsol against r²SCAN+rVV10": {"on_each_member's_sign": {"agree": 2, "disagree": 0}, "on_each_pair's_order": {"agree": 1, "disagree": 0}, "mean_difference": -0.0105, "mean_absolute_difference_as_percent_of_the_mean_size": 3.4, "mean_absolute_difference_in_changes_between_members_as_percent_of_their_mean_size": 19.9}, "RPBE against r²SCAN+rVV10": {"on_each_member's_sign": {"agree": 2, "disagree": 0}, "on_each_pair's_order": {"agree": 1, "disagree": 0}, "mean_difference": -0.0265, "mean_absolute_difference_as_percent_of_the_mean_size": 5.1, "mean_absolute_difference_in_changes_between_members_as_percent_of_their_mean_size": 17.6}}}, {"quantity": "barrier for hopping, in any other direction, in eV", "methods_and_checks": ["Plane-wave PAW in the DFT code. Sites and paths were searched on a learned potential that was corrected to each member's first method, and were converged in every semilocal one, while any hybrid's values are single points. A barrier for hopping is the highest saddle on the lowest route that was found from the adatom's lowest site to a copy of it, less that site's energy. On flat faces, mostly of metals, r²SCAN+rVV10's barriers have a median error of 26% against 87 measurements, which misses our mark of 20%."], "members": [{"member": "Mo(211)", "note": "Its own record lists a doubt.", "r²SCAN+rVV10": 2.652, "PBEsol": 2.577, "RPBE": 2.366}, {"member": "W(211)", "note": "Its own record lists a doubt.", "PBEsol": 2.876, "r²SCAN+rVV10": 2.92, "RPBE": 2.628}], "agreement": {"margin": 0.02, "all methods": {"on_each_member's_sign": {"agree": 2, "disagree": 0}, "on_each_pair's_order": {"agree": 1, "disagree": 0}}, "PBEsol against r²SCAN+rVV10": {"on_each_member's_sign": {"agree": 2, "disagree": 0}, "on_each_pair's_order": {"agree": 1, "disagree": 0}, "mean_difference": -0.0595, "mean_absolute_difference_as_percent_of_the_mean_size": 2.1, "mean_absolute_difference_in_changes_between_members_as_percent_of_their_mean_size": 11.6}, "RPBE against r²SCAN+rVV10": {"on_each_member's_sign": {"agree": 2, "disagree": 0}, "on_each_pair's_order": {"agree": 1, "disagree": 0}, "mean_difference": -0.289, "mean_absolute_difference_as_percent_of_the_mean_size": 10.4, "mean_absolute_difference_in_changes_between_members_as_percent_of_their_mean_size": 2.2}}}, {"quantity": "barrier for exchange with a surface atom, in eV", "methods_and_checks": ["Plane-wave PAW in the DFT code. Sites and paths were searched on a learned potential that was corrected to each member's first method, and were converged in every semilocal one, while any hybrid's values are single points. In an exchange the adatom takes a surface atom's place, and that atom becomes the adatom. On flat faces, mostly of metals, r²SCAN+rVV10's barriers have a median error of 26% against 87 measurements, which misses our mark of 20%."], "members": [{"member": "Mo(211)", "note": "Its own record lists a doubt.", "r²SCAN+rVV10": 1.568, "PBEsol": 1.507, "RPBE": 1.408}, {"member": "W(211)", "note": "Its own record lists a doubt.", "PBEsol": 2.204, "r²SCAN+rVV10": 2.342, "RPBE": 2.119}], "agreement": {"margin": 0.02, "all methods": {"on_each_member's_sign": {"agree": 2, "disagree": 0}, "on_each_pair's_order": {"agree": 1, "disagree": 0}}, "PBEsol against r²SCAN+rVV10": {"on_each_member's_sign": {"agree": 2, "disagree": 0}, "on_each_pair's_order": {"agree": 1, "disagree": 0}, "mean_difference": -0.0995, "mean_absolute_difference_as_percent_of_the_mean_size": 5.1, "mean_absolute_difference_in_changes_between_members_as_percent_of_their_mean_size": 9.9}, "RPBE against r²SCAN+rVV10": {"on_each_member's_sign": {"agree": 2, "disagree": 0}, "on_each_pair's_order": {"agree": 1, "disagree": 0}, "mean_difference": -0.192, "mean_absolute_difference_as_percent_of_the_mean_size": 9.8, "mean_absolute_difference_in_changes_between_members_as_percent_of_their_mean_size": 8.1}}}, {"quantity": "adsorption energy, in eV", "methods_and_checks": ["Plane-wave PAW in the DFT code. Sites and paths were searched on a learned potential that was corrected to each member's first method, and were converged in every semilocal one, while any hybrid's values are single points. An adsorption energy is from the clean slab and the free atom, and is negative where the atom binds. Against 26 measured adsorption energies of metal atoms, nearly all on metals, r²SCAN+rVV10's median error is 26% (0.53 eV; always guessing the measured median gives 15%), and it binds too strongly in 21. That misses our mark of 10%."], "members": [{"member": "Mo(211)", "note": "Its own record lists a doubt.", "r²SCAN+rVV10": -6.876, "PBEsol": -7.327, "RPBE": -6.054}, {"member": "W(211)", "note": "Its own record lists a doubt.", "PBEsol": -7.719, "r²SCAN+rVV10": -7.359, "RPBE": -6.482}], "agreement": {"margin": 0.02, "all methods": {"on_each_member's_sign": {"agree": 2, "disagree": 0}, "on_each_pair's_order": {"agree": 1, "disagree": 0}}, "PBEsol against r²SCAN+rVV10": {"on_each_member's_sign": {"agree": 2, "disagree": 0}, "on_each_pair's_order": {"agree": 1, "disagree": 0}, "mean_difference": -0.405, "mean_absolute_difference_as_percent_of_the_mean_size": 5.7, "mean_absolute_difference_in_changes_between_members_as_percent_of_their_mean_size": 18.8}, "RPBE against r²SCAN+rVV10": {"on_each_member's_sign": {"agree": 2, "disagree": 0}, "on_each_pair's_order": {"agree": 1, "disagree": 0}, "mean_difference": 0.849, "mean_absolute_difference_as_percent_of_the_mean_size": 11.9, "mean_absolute_difference_in_changes_between_members_as_percent_of_their_mean_size": 11.4}}}]}